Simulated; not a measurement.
{"formula": "TmCuW2O8", "space_group": "P2/c", "property": "relaxed structure and formation energy", "method": {"name": "r²SCAN", "program": "our DFT code", "known_error": "On compounds of trivalent lanthanides with 4f in the core in our tests, it missed measured volumes by 1.5% and five formation enthalpies by 0.1 eV per atom on average. Its competing phases and elements may have used any of our builds. Put on one zero, their energies agreed within 0.13 meV per atom in nine of ten, but about one magnetic run in fifty ended in another state."}, "notes": ["The values with spin–orbit coupling rest on a further run, with no atom moved. All the others leave it out. In our tests on six compounds, our DFT code and VASP differed by 0.01 eV per atom on average in the coupling's effect on the formation energy.", "The hull is built from a list of measured and predicted phases of these elements, in the same method. Most of those were relaxed by a learned potential and then loosely by DFT, which in a few left the potential's cell as it was.", "A label such as O1 counts that element's sites, in the structure's order.", "Our list of phases has no other structure of this formula, so none was compared.", "Tm is calculated as trivalent, with its 4f electrons held in the core, so their moment and levels are left out. Its PAW file is pslibrary's, regenerated with an added f projector that was set by agreement with VASP.", "r²SCAN puts Cu's and Ag's filled d levels too high, so such a compound's gap is typically 0.8 to 1.5 eV too narrow, and can close.", "Its values with spin–orbit coupling are our DFT code's without it, plus the changes that VASP finds in r²SCAN, since our DFT code can't add it with our PAW files that hold 4f electrons in the core."], "values": {"formation_energy_eV_per_atom": -2.486, "energy_above_hull_meV_per_atom": 9, "band_gap_eV": 1.09, "gap_is_direct": false, "least_direct_gap_eV": 1.25, "density_g_per_cm3": 8.45, "volume_Å3_per_atom": 11.93, "magnetic_order_without_4f_moments": "none", "formation_energy_with_spin_orbit_eV_per_atom": -2.464, "band_gap_with_spin_orbit_eV": 1.06, "least_direct_gap_with_spin_orbit_eV": 1.19, "dimensions_of_bonding": 3, "is_polar": false, "nearest_neighbours_Å": {"W–O": 1.79, "Cu–O": 2.05, "Tm–O": 2.18}, "neighbours": {"Tm": "6 O (2 at 2.18, 2 at 2.19 and 2 at 2.30 Å) [TmO₆ octahedron, angles 75 to 114°; 2 more O at 3.05 Å]", "Cu": "6 O (2 at 2.05, 2 at 2.10 and 2 at 2.55 Å) [CuO₆ octahedron, uneven bonds, angles 76 to 112°]", "W": "6 O at 1.79 to 2.23 Å [WO₆ octahedron, uneven bonds, angles 72 to 104°]", "O1": "2 W at 1.86 and 2.23 Å and 1 Cu at 2.10 Å", "O2": "1 W at 1.79 Å, 1 Tm at 2.19 Å and 1 Cu at 2.55 Å", "O3": "1 W at 1.80 Å, 1 Cu at 2.05 Å (W–O–Cu 123°) and 1 Tm at 2.30 Å", "O4": "2 W at 1.97 and 2.08 Å and 1 Tm at 2.18 Å"}, "shortest_distances_of_other_pairs_Å": {"W–W": 3.25, "Cu–W": 3.38, "Tm–Cu": 3.39, "Tm–W": 3.61}, "lowest_mixture_of_other_formulas": [{"formula": "Tm2W3O12", "space_group": "C2/c", "share_of_atoms": 0.708, "formation_energy_eV_per_atom": -2.888, "structure_is_from": "the Materials Project"}, {"formula": "WO3", "space_group": "Pbcn", "share_of_atoms": 0.167, "formation_energy_eV_per_atom": -2.313, "structure_is_from": "the Materials Project"}, {"formula": "CuO", "space_group": "C2/c", "share_of_atoms": 0.083, "formation_energy_eV_per_atom": -0.771, "structure_is_from": "the Materials Project"}, {"formula": "Cu", "share_of_atoms": 0.042}], "energy_above_that_mixture_meV_per_atom": 9}, "measured": ["Measured at an unlisted temperature: a = 5.013 Å, b = 5.821 Å, c = 10.880 Å and β = 113.75° (Müller-Buschbaum and Gressling, Journal of Alloys and Compounds, 1993; COD 2002631). The relaxed volume is 1.5% smaller. In the measured cell, the relaxed fractional coordinates put every atom within 0.10 Å of its measured place. One Cu atom's 6 nearest O in the measured crystal lie at a mean of 2.32 Å, and in the relaxed one the same atoms lie at a mean of 2.23 Å. Either the calculation or the measurement may be at fault, since published coordinates are often much less sure than the cell.", "Measured: volume 12.11 Å³/atom (diffraction)."], "structure": {"cell": {"a": 4.978, "b": 5.845, "c": 10.814, "beta": 114.51}, "sites": [["Tm", "2e", 0, 0.1844, 0.25], ["Cu", "2f", 0.5, 0.7898, 0.25], ["W", "4g", 0.2355, 0.3219, 0.9853], ["O", "4g", 0.1541, 0.4113, 0.6136], ["O", "4g", 0.2157, 0.1323, 0.1116], ["O", "4g", 0.2708, 0.1294, 0.8633], ["O", "4g", 0.3446, 0.3878, 0.4043]], "relaxed_in": "r²SCAN", "before_relaxation": {"source": "a measured one from the Crystallography Open Database", "space_group": "P2/c", "cell": {"a": 5.013, "b": 5.821, "c": 10.88, "beta": 113.75}, "sites": [["Tm", "2e", 0, 0.1984, 0.25], ["Cu", "2f", 0.5, 0.7739, 0.25], ["W", "4g", 0.2368, 0.3199, 0.9854], ["O", "4g", 0.139, 0.419, 0.612], ["O", "4g", 0.211, 0.137, 0.107], ["O", "4g", 0.267, 0.126, 0.869], ["O", "4g", 0.35, 0.392, 0.407]]}}, "notes_on_the_results": {"notes": ["DFT reaches this structure both by itself and after a learned potential has taken the relaxation's first steps. No distortion of lower symmetry was looked for, except any that an order of spins or orbitals brings, so the crystal may be unstable against one.", "Through its 6 O, Tm shares edges with 2 Cu, and corners with 8 W. Through its 6 O, Cu shares edges with 2 Tm, and corners with 8 W. Through its 6 O, W shares edges with 2 W, and corners with 4 Tm and 4 Cu.", "The formation energy is relative to hcp Tm (taken without spin, though weak 5d moments would lower that metal by about 25 meV per atom in r²SCAN with 4f frozen), fcc Cu, bcc W and O₂ molecules.", "Holding 4f in the core leaves false steps in formation energy from one lanthanide to the next. In our tests against measurement, and relative to La₂O₃, the sesquioxides in plain r²SCAN are bound too weakly by 0.4 eV for each Pr, 0.25 for Nd and 0.1 for Sm, and too strongly by up to 0.1 for Tb to Er and 0.2 for Tm. Gd's and Lu's, with 4f in the valence, are 0.15 and 0.2 too weak on that scale. The steps are smaller in alloys. The energy above the hull mostly cancels these steps. r²SCAN binds monovalent Cu in oxides too weakly against divalent Cu and the metal, by about 0.1 eV for each Cu atom in our test against measurement. So it makes Cu₂O unstable against CuO and Cu, though the real one is stable. A frozen 4f shell overstates the lanthanides' contraction. In our r²SCAN tests against measured cells, insulators' volumes were typically 2% too large with Pr or Nd and 1 to 2% too small with Dy to Tm, against 0.5% too large with Y, La or Lu. Tm's empty 4f level may really lie below the conduction band, and narrow the gap.", "No lower state came from starting with parallel or opposed spins.", "The band gap is indirect, from the zone-boundary point k = (0.5, 0.5, 0) to the zone-boundary point k = (0, 0.5, 0). The least direct gap lies at a point near k = (0.26, 0.5, 0.13). Here k is in the reciprocal axes of the conventional cell.", "In VASP's r²SCAN, the gap with spin–orbit coupling is 1.06 eV, against 1.10 eV without it."]}, "run_times": {"relaxation_and_ground_state": ["The learned potential PET-OMat, first guess at the structure, which DFT may not use (24 atoms): 11 s on 4 vCPUs (AMD EPYC).", "Our DFT code, r²SCAN single point, 5 runs (24 atoms): from 7 s (24 k-points, light settings) to 58 s (140 k-points) on 4 vCPUs, summing to 2.1 min.", "Our DFT code, r²SCAN relaxation, 2 runs (24 atoms, 7 steps): 17 s (24 k-points) and 20 s (36 k-points) on 4 vCPUs.", "Our DFT code, r²SCAN single point with band energies, 2 runs (24 atoms, 36 k-points): 11 s (bands at 20 k-points) and 17 s (bands at 95 k-points) on 16 vCPUs (AMD EPYC).", "Our DFT code, r²SCAN single point with band energies (24 atoms, 36 k-points, bands at 42 k-points): 18 s on 4 vCPUs (Intel Xeon 6975P-C)."]}}